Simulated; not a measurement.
{"series": "Ru through sheets with two chalcogen vacancies, one in each face and as close as they can be", "what_changes": "the sheet", "about": "These values are gathered from the members' own records, and the series may have further members that aren't given here. A pair of members is compared in the methods that have both. The methods disagree on it if two put it in opposite orders, each by more than any stated margin, and it's otherwise too close to tell if one is within that margin. Signs are counted likewise. A percentage is null where the mean size is within the margin. Agreement between methods doesn't show that they're right.", "quantities": [{"quantity": "the barrier for one neutral atom to pass through, from where it lands on the upper face (0 where it falls into the opening; a low one can hide a deep trap, as it leaves out the energy to get away), in eV", "methods_and_checks": ["Plane-wave PAW DFT in our DFT code, on a neutral, free-standing sheet. r²SCAN+rVV10 (in TaS₂ and NbS₂, rev-vdW-DF2) relaxed the minima and paths, which the learned potential PET-MAD-S 1.6 proposed, and the other functionals are single points at its structures. The barriers are unchecked, as we found no measured one for a metal's passage through a known opening. Against related measurements, mostly on supported sheets or bulk crystals, r²SCAN+rVV10 missed two of our marks. Taking a top under the free atom's energy plus 0.3 eV as passable, it gave 4 of 5 reported outcomes (3 of them inferred with DFT's help), but not the only one that was blocked, Au at bilayer silica. For K on graphene it gave a binding 46% (0.46 eV) stronger, and a height just over 7% lower, than those on graphite, against marks of 25% and 7%. It met our marks on 6 bond lengths in graphene's holes (1.2% off on average; 4 are EXAFS fits of N-doped carbon powders) and on adatoms' sites and magnetism (5 of 6 right, but not Co's site). The search can miss a lower path or minimum. A second one, with other random starts and twice the effort, moved 5 of 58 random cases' barriers by over 0.1 eV: one down by 0.4 eV (53%), and four up by 8 to 14%. Another learned potential led DFT to a barrier over 0.1 eV lower in 2 of 27 (by 4 to 5%), and to such a deeper minimum in 1 of 28 (by 7% of its binding). Cells about twice as large moved 10 barriers by 0.05 eV on average (1.5% of their mean, but 45% of the smallest), and their binding energies by up to 7%, though the cases that depend most on the k-mesh weren't among them. In 4 cases VASP, on the same structures, differed by up to 0.02 eV in the barrier (at most 8%) and up to 0.13 eV in the binding energy (29% of that one)."], "members": [{"member": "monolayer 1H-MoSe₂", "note": "In r²SCAN+rVV10 the opening holds the atom 2.2 eV more tightly than the perfect sheet does, so getting away costs more than passing.", "r²SCAN+rVV10": 1.35, "HSE06+rVV10": 1.35, "rev-vdW-DF2": 1.17, "RPBE": 1.47}, {"member": "monolayer 1H-MoS₂", "r²SCAN+rVV10": 2.73, "HSE06+rVV10": 2.71, "rev-vdW-DF2": 2.44, "RPBE": 2.87}, {"member": "monolayer 1H-MoTe₂", "note": "In r²SCAN+rVV10 the cell's moment is 0 μB at the upper landing and 2 at the top, so the barrier assumes that the spin changes freely on the way. In r²SCAN+rVV10 the opening holds the atom 2.7 eV more tightly than the perfect sheet does, so getting away costs more than passing.", "r²SCAN+rVV10": 0.44, "HSE06+rVV10": 0.38, "rev-vdW-DF2": 0.57, "RPBE": 0.53}, {"member": "monolayer 1H-NbS₂", "note": "In rev-vdW-DF2 the cell's moment is 0 μB at the upper landing and 1 at the top, so the barrier assumes that the spin changes freely on the way.", "rev-vdW-DF2": 1.94, "r²SCAN+rVV10": 1.98, "RPBE": 2.11}, {"member": "monolayer 1H-TaS₂", "rev-vdW-DF2": 2.09, "r²SCAN+rVV10": 2.19, "RPBE": 2.29}, {"member": "monolayer 1H-WSe₂", "note": "In r²SCAN+rVV10 the opening holds the atom 2.5 eV more tightly than the perfect sheet does, so getting away costs more than passing.", "r²SCAN+rVV10": 1.85, "HSE06+rVV10": 2.03, "rev-vdW-DF2": 1.69, "RPBE": 2.05}, {"member": "monolayer 1H-WS₂", "note": "The program couldn't confirm that the top is a first-order saddle.", "r²SCAN+rVV10": 3.44, "HSE06+rVV10": 3.62, "rev-vdW-DF2": 3.22, "RPBE": 3.7}, {"member": "monolayer 1T-HfSe₂", "note": "In r²SCAN+rVV10 the opening holds the atom 2.5 eV more tightly than the perfect sheet does, so getting away costs more than passing. ", "r²SCAN+rVV10": 1.52, "HSE06+rVV10": 1.51, "rev-vdW-DF2": 1.23, "RPBE": 1.24}, {"member": "monolayer 1T-HfS₂", "note": "In r²SCAN+rVV10 the opening holds the atom 2.0 eV more tightly than the perfect sheet does, so getting away costs more than passing.", "r²SCAN+rVV10": 1.66, "HSE06+rVV10": 1.74, "rev-vdW-DF2": 1.34, "RPBE": 1.48}, {"member": "monolayer 1T-PtSe₂", "note": "In r²SCAN+rVV10 the opening holds the atom 2.2 eV more tightly than the perfect sheet does, so getting away costs more than passing.", "r²SCAN+rVV10": 1.29, "HSE06+rVV10": 1.44, "rev-vdW-DF2": 0.92, "RPBE": 0.98}, {"member": "monolayer 1T-PtS₂", "note": "A trap lies on the path, out of which the atom has to climb about 2.1 eV in r²SCAN+rVV10, more than the barrier from above. In r²SCAN+rVV10 the cell's moment is 2 μB at the upper landing and 4 at the top, so the barrier assumes that the spin changes freely on the way. In r²SCAN+rVV10 the opening holds the atom 1.8 eV more tightly than the perfect sheet does, so getting away costs more than passing. ", "r²SCAN+rVV10": 1.17, "HSE06+rVV10": 1.27, "rev-vdW-DF2": 0.84, "RPBE": 0.72}, {"member": "monolayer 1T-SnS₂", "r²SCAN+rVV10": 1.83, "HSE06+rVV10": 1.9, "rev-vdW-DF2": 1.45, "RPBE": 1.41}]}, {"quantity": "the atom's binding energy in the deepest minimum that was found at the opening with the sheet's atoms in their places, from the free atom (positive where it binds), in eV", "methods_and_checks": ["Plane-wave PAW DFT in our DFT code, on a neutral, free-standing sheet. r²SCAN+rVV10 (in TaS₂ and NbS₂, rev-vdW-DF2) relaxed the minima and paths, which the learned potential PET-MAD-S 1.6 proposed, and the other functionals are single points at its structures. The barriers are unchecked, as we found no measured one for a metal's passage through a known opening. Against related measurements, mostly on supported sheets or bulk crystals, r²SCAN+rVV10 missed two of our marks. Taking a top under the free atom's energy plus 0.3 eV as passable, it gave 4 of 5 reported outcomes (3 of them inferred with DFT's help), but not the only one that was blocked, Au at bilayer silica. For K on graphene it gave a binding 46% (0.46 eV) stronger, and a height just over 7% lower, than those on graphite, against marks of 25% and 7%. It met our marks on 6 bond lengths in graphene's holes (1.2% off on average; 4 are EXAFS fits of N-doped carbon powders) and on adatoms' sites and magnetism (5 of 6 right, but not Co's site). The search can miss a lower path or minimum. A second one, with other random starts and twice the effort, moved 5 of 58 random cases' barriers by over 0.1 eV: one down by 0.4 eV (53%), and four up by 8 to 14%. Another learned potential led DFT to a barrier over 0.1 eV lower in 2 of 27 (by 4 to 5%), and to such a deeper minimum in 1 of 28 (by 7% of its binding). Cells about twice as large moved 10 barriers by 0.05 eV on average (1.5% of their mean, but 45% of the smallest), and their binding energies by up to 7%, though the cases that depend most on the k-mesh weren't among them. In 4 cases VASP, on the same structures, differed by up to 0.02 eV in the barrier (at most 8%) and up to 0.13 eV in the binding energy (29% of that one)."], "members": [{"member": "monolayer 1H-MoSe₂", "r²SCAN+rVV10": 4.7, "HSE06+rVV10": 4.5, "rev-vdW-DF2": 4.91, "RPBE": 3.88}, {"member": "monolayer 1H-MoS₂", "r²SCAN+rVV10": 4.72, "HSE06+rVV10": 4.55, "rev-vdW-DF2": 4.88, "RPBE": 3.85}, {"member": "monolayer 1H-MoTe₂", "r²SCAN+rVV10": 5.41, "HSE06+rVV10": 5.09, "rev-vdW-DF2": 5.94, "RPBE": 4.72}, {"member": "monolayer 1H-NbS₂", "rev-vdW-DF2": 7.05, "r²SCAN+rVV10": 6.57, "RPBE": 5.8}, {"member": "monolayer 1H-TaS₂", "rev-vdW-DF2": 7.36, "r²SCAN+rVV10": 6.96, "RPBE": 6.07}, {"member": "monolayer 1H-WSe₂", "r²SCAN+rVV10": 4.67, "HSE06+rVV10": 4.48, "rev-vdW-DF2": 4.83, "RPBE": 3.81}, {"member": "monolayer 1H-WS₂", "note": "The program couldn't confirm that the top is a first-order saddle.", "r²SCAN+rVV10": 4.66, "HSE06+rVV10": 4.49, "rev-vdW-DF2": 4.79, "RPBE": 3.77}, {"member": "monolayer 1T-HfSe₂", "r²SCAN+rVV10": 6.79, "HSE06+rVV10": 6.38, "rev-vdW-DF2": 7.03, "RPBE": 5.9}, {"member": "monolayer 1T-HfS₂", "r²SCAN+rVV10": 6.56, "HSE06+rVV10": 6.21, "rev-vdW-DF2": 6.84, "RPBE": 5.72}, {"member": "monolayer 1T-PtSe₂", "note": "In r²SCAN+rVV10 a minimum with an atom of the sheet out of its place lies 0.59 eV deeper.", "r²SCAN+rVV10": 5.23, "HSE06+rVV10": 4.9, "rev-vdW-DF2": 5.08, "RPBE": 4.0}, {"member": "monolayer 1T-PtS₂", "note": "In r²SCAN+rVV10 a minimum with an atom of the sheet out of its place lies 0.81 eV deeper. ", "r²SCAN+rVV10": 4.98, "HSE06+rVV10": 4.75, "rev-vdW-DF2": 4.85, "RPBE": 3.79}, {"member": "monolayer 1T-SnS₂", "r²SCAN+rVV10": 6.08, "HSE06+rVV10": 5.68, "rev-vdW-DF2": 6.47, "RPBE": 5.31}]}]}